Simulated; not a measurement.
{"material": "Pm-3m FeRh(110) on Pm-3m YbPd(110)", "family": "joints between two conductors", "design": {"substrate": "YbPd", "film": "FeRh", "fit": 1}, "method": "Our DFT code. r²SCAN+rVV10 with PAW at 480 eV and a dipole correction, on two stoichiometric slabs that meet at one interface, in vacuum. Each slab is about 12 Å thick. The learned potential PET-MAD, with D3, thins the strained film, relaxes each slab's far face, and searches the placings of a few stored endings. It moves a magnetic metal, and some other magnets, only as a whole, and those thin as a usual metal does. For up to three pairs of endings, DFT then relaxes up to 6 Å on each side of the interface, with the rest of the film rigid, and the same atoms of each slab alone. The values are those of the pair with the highest work of separation less the cost of its two cuts, which is the potential's less what the bare slabs gain in DFT. The crystals were relaxed once beforehand in VASP's r²SCAN+rVV10, and PET-MAD ranked their faces.", "check_against_measurements": {"summary": "The works were compared with published values for 30 pairs. The 6 pairs of solid elements, whose values rest on estimated surface energies, were 0.27 J/m² off (root mean square), but the 24 of a metal on a carbide, nitride or boride, mostly measured as liquid drops and then raised by 28% (the median by which the solid metals' calculated surface energies exceed their liquids' measured surface tensions), were 1.3 J/m² too high on average, and their differences hardly beat predicting none (1.15 against 1.26 J/m²). The work functions of 41 faces, nearly all of elements, were 0.31 eV off, and 0.11 eV too low on average. Works between other compounds, and the distance, are unchecked. About a fifth of the library was added after this comparison: most of its magnets, ordered alloys and semimetals, every crystal of over 24 atoms, and those with Pr, Nd or a noble gas.", "properties": {"work of separation": {"bar": "missed, with an error in a change of 1.18 J/m², against a bar of 0.45 and 1.44 for predicting no change", "least_change_taken_as_resolved": "1.45 J/m²"}, "contact potential": {"bar": "missed, with an error in a change of 0.41 eV, against a bar of 0.30 and 0.82 for predicting no change", "least_change_taken_as_resolved": "0.45 eV"}}}, "no_result": "The electrons did not reach self-consistency.", "run_times": ["structure search with the learned potential PET-MAD and D3 (78 atoms): 97 s on 16 vCPUs (AMD EPYC).", "a step, with no result: 14,823 s on 16 vCPUs (Intel Xeon).", "r²SCAN+rVV10 relaxation of a slab in our DFT code (30 atoms): 153 s on 16 vCPUs (AMD EPYC).", "r²SCAN+rVV10 single point of a slab in our DFT code (30 atoms): 148 s on 16 vCPUs (AMD EPYC).", "r²SCAN+rVV10 relaxation of a slab in our DFT code (48 atoms): 461 s on 16 vCPUs (Intel Xeon).", "r²SCAN+rVV10 single point of a slab in our DFT code (48 atoms): 227 s on 16 vCPUs (Intel Xeon)."]}